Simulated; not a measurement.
{"formula": "CsCeSeS", "space_group": "P-6m2", "property": "electric field gradients and quadrupole couplings", "method": {"name": "r²SCAN+rVV10", "program": "dft", "known_error": "In our tests on 74 crystals, none a known magnet or with a U, 83 quadrupole couplings lay typically 10% from the measured ones, but small ones can be far off, and in four salts with nearly degenerate d orbitals Fe's Mössbauer splittings were mostly 1.6 to 3 times too large."}, "notes": ["The gradients are for atoms at rest. Vzz is the tensor's principal value of largest size. A coupling is the size of eQVzz/h, for the isotope's tabulated quadrupole moment Q (Stone, IAEA, INDC(NDS)-0833, 2021). A site's number counts its element's sites in the structure's order.", "Spin–orbit coupling is left out, which can move the gradients at and beside Ce. In our tests it moved some heavy elements' by next to nothing, and Bi's in Bi₂Se₃ by over half.", "The gradients are those of the magnetic state, whose order, uneven filling of the orbitals or slight distortion can give a site a gradient or an asymmetry that the structure's symmetry forbids. Where it makes a site's atoms differ, the largest is given. An NQR line leaves out the hyperfine field of that order, which would split it.", "The remaining notes are on the crystal's structure and ground state.", "r²SCAN leaves the 4f electron of trivalent Ce at the Fermi level, which can make an insulator a metal. A partly filled 4f shell has several states in r²SCAN, and a calculation can end in one that is up to 0.1 eV per atom above the lowest.", "Beside the open 4f shell of trivalent Ce, Eu or Yb, the gap in r²SCAN+rVV10 usually opens at the 4f levels, and was 4 to 8 times too narrow in our tests on five oxides.", "r²SCAN+rVV10 can choose the wrong magnetic order, or give one to a crystal that really has none."], "caution": "The crystal's structure or ground state is in some doubt; see the notes after the results.", "structure": {"cell": {"a": 4.326, "c": 16.322}, "sites": [["Cs", "1a", 0, 0, 0], ["Cs", "1d", "1/3", "2/3", 0.5], ["Ce", "2i", "2/3", "1/3", 0.2422], ["Se", "2g", 0, 0, 0.3425], ["S", "2h", "1/3", "2/3", 0.1525]], "relaxed_in": "r²SCAN+rVV10", "starting_structure": "a calculated one from the Open Quantum Materials Database"}, "values": {"sites": {"Cs1": {"Vzz_1e21_V_per_m2": -13.6, "asymmetry": 0.0, "isotope": "133Cs", "quadrupole_coupling_size_MHz": 1.13, "highest_NQR_line_MHz": 0.243}, "Cs2": {"Vzz_1e21_V_per_m2": -14.0, "asymmetry": 0.0, "isotope": "133Cs", "quadrupole_coupling_size_MHz": 1.16, "highest_NQR_line_MHz": 0.249}, "Ce": {"Vzz_1e21_V_per_m2": null}, "Se": {"Vzz_1e21_V_per_m2": 0.88, "asymmetry": 0.0}, "S": {"Vzz_1e21_V_per_m2": 0.066, "asymmetry": 0.0, "Vzz_axis": "along c", "isotope": "33S", "quadrupole_coupling_size_MHz": 0.111, "highest_NQR_line_MHz": 0.056}}}, "ground_state": {"method": "r²SCAN+rVV10", "program": "dft", "energy_above_hull_meV_per_atom": 3, "magnetic_order": "ferromagnetic", "kind_of_order_is_decided_in_this_method": false}, "notes_on_the_results": {"notes": ["In 10²¹ V/m², Vzz comes out as +4.62 (asymmetry 0.00) at Ce. That isn't given as a value, since the f shell may be partly filled, and this calculation can't be relied on for which of its orbitals are filled.", "By Löwdin's projections, S's p orbital along the axis of Vzz holds 1.58 electrons, and the two across it 1.59 each on average. These counts move charge from anions to cations, so they compare only between sites with like neighbours, and to about 0.03 electron. In our tests an imbalance of under 0.2 electron followed the gradient poorly.", "The remaining notes are on the crystal's structure and ground state.", "The magnetic order is undecided, since the lowest states are too close to rank with confidence.", "The gap depends on the order: in r²SCAN+rVV10 and on the same k-points, another state, with opposed spins and no net moment, has a gap that is 0.08 eV wider."]}, "run_times": {"this_property": ["r²SCAN+rVV10 single point with electric field gradients (8 atoms, 432 k-points, spin-polarised): 68 s on 16 vCPUs (Intel Xeon).", "r²SCAN+rVV10 single point (8 atoms, 432 k-points, spin-polarised): 21 s on 16 vCPUs (AMD EPYC).", "Together these used 24 vCPU-minutes."]}}